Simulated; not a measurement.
{"formula": "Tl2TeI6", "space_group": "P2_1/c", "property": "relaxed structure and ground state", "method": {"name": "r²SCAN", "program": "VASP 6.6.1", "in_general": "The crystal is relaxed with density functional theory in VASP, a plane-wave PAW code, using r²SCAN, a meta-GGA functional, with spin. DFT starts from a learned potential's guess (PET-MAD or PET-OMat) where that lies near the starting structure, and from the starting structure too where the guess goes far. A few collinear magnetic orders are tried wherever a moment survives, and the relaxation keeps the starting symmetry unless such an order lowers it. All this is at 0 K, for perfectly ordered crystals, without zero-point energy, spin–orbit coupling, a Hubbard U or long-range dispersion forces. VASP gives the energies, forces and stresses, and our own optimiser moves the atoms and the cell, with the stress corrected for the finite cutoff.", "caveats": ["Spin–orbit coupling, which is left out, may narrow this gap. In our tests on 202 insulators with thallium, pooled over methods from PBE and r²SCAN to hybrids and G₀W₀, it took 0.15 eV off the gap in the median, and up to 1.0."]}, "values": {"volume_Å3_per_atom": 42.4, "density_g_per_cm3": 5.65, "formation_energy_eV_per_atom": -0.446, "cohesive_energy_eV_per_atom": 1.99, "band_gap_eV": 1.82, "least_direct_gap_eV": 1.93, "magnetic_order": "none"}, "structure": {"cell": {"a": 7.859, "b": 8.567, "c": 13.714, "beta": 124.25}, "sites": [["Tl", "4e", 0.2846, 0.098, 0.7523], ["Te", "2a", 0, 0, 0], ["I", "4e", 0.1609, 0.0103, 0.2539], ["I", "4e", 0.2263, 0.7029, 0.0414], ["I", "4e", 0.3568, 0.1863, 0.0459]], "relaxed_in": "r²SCAN", "starting_structure": "a measured one from the Crystallography Open Database", "before_relaxation": {"space_group": "P2_1/c", "cell": {"a": 7.765, "b": 8.174, "c": 13.756, "beta": 124.2}, "sites": [["Tl", "4e", 0.2902, 0.0815, 0.7551], ["Te", "2a", 0, 0, 0], ["I", "4e", 0.1817, 0.0024, 0.2526], ["I", "4e", 0.2366, 0.7084, 0.025], ["I", "4e", 0.3555, 0.1926, 0.0439]]}}, "measured": ["Measured at an unlisted temperature: a = 7.765 Å, b = 8.174 Å, c = 13.756 Å and β = 124.20° (Journal of Alloys and Compounds 367, 115, 2004; COD 1533514). The relaxed volume is 5.7% larger. In the measured cell, the relaxed fractional coordinates put every atom within 0.29 Å of its measured place."], "notes_on_the_results": {"notes": ["Relaxed Tl₂TeI₆: space group P2_1/c, 18 atoms in the primitive cell, 42.40 Å³ per atom, 5.65 g/cm³", "Neighbours: Tl has 8 I at 3.50 to 3.87 Å [1 more I at 4.50 Å]. Te has 6 I (2 at 2.96 and 4 at 2.97 Å) [TeI₆ octahedron]. I1 has 1 Te at 2.96 Å and 2 Tl at 3.50 and 3.58 Å. I2 has 1 Te at 2.97 Å and 3 Tl (1 at 3.67, 1 at 3.71 and 1 at 3.87 Å). I3 has 1 Te at 2.97 Å and 3 Tl (1 at 3.57, 1 at 3.68 and 1 at 3.81 Å).", "DFT ends in this structure both from the starting structure and from a learned potential's guess.", "Formation energy: −0.446 eV per atom, from hcp Tl (space group P6_3/mmc), trigonal Te (space group P3_121) and solid I₂ (space group Cmce).", "Magnetism: no moments survive from a start with parallel spins.", "Band gap (r²SCAN): 1.82 eV, indirect, from a point near k = (0.06, 0.21, −0.17) to the zone-boundary point k = (0.5, 0, 0). The least direct gap is 1.93 eV, at the zone-boundary point k = (0.5, 0, 0). Spin–orbit coupling, which is left out, may narrow this gap. In our tests on 202 insulators with thallium, pooled over methods from PBE and r²SCAN to hybrids and G₀W₀, it took 0.15 eV off the gap in the median, and up to 1.0. Here k is in the reciprocal axes of the conventional cell."]}, "run_times": {"this_calculation": ["VASP, r²SCAN single point, 2 runs (18 atoms, 8 k-points, spin-polarised, light settings): 5.5 to 7.4 min each on 4 vCPUs (AMD EPYC).", "The learned potential PET-OMat, finite-difference Hessian to precondition DFT's relaxation, 3 runs (18 atoms): 8 to 11 s each on 4 vCPUs (AMD EPYC), summing to 28 s.", "VASP, r²SCAN relaxation, 3 runs (18 atoms): from 5.6 min (8 k-points, 4 steps) to 7.1 min (36 k-points, 3 steps) on 16 vCPUs (AMD EPYC), summing to 19 min.", "VASP, r²SCAN single point with band energies (18 atoms, 12 k-points, bands at 99 k-points): 13 min on 16 vCPUs (AMD EPYC).", "Together these used 9.6 vCPU-hours."]}}